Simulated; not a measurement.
{"formula": "Sc6Si5", "space_group": "Ibam", "property": "optical response and colour of a metal", "method": {"name": "r²SCAN", "program": "dft", "known_error": "In our tests on 21 metals, its reflectance near 633 nm missed the measured one by 4 percentage points in the median, but by 19 to 28 in copper, TiN and AuAl₂, and in an earlier test by 38 in VN."}, "notes": ["The spectrum is that of independent particles, without local fields or spin–orbit coupling. The free electrons' damping isn't calculated, but taken as 0.1 eV. The transitions between bands are smeared by 0.1 eV, and their lifetimes, which would smooth peaks and dips, are left out.", "A reflectance is a flat surface's at normal incidence, and the colour is that of its mirror reflection in daylight. They and ε are means over polarisations. The film is free-standing and has that mean ε, and the sunlight is AM1.5G. The sphere is far smaller than the wavelength, and a value for a range is a mean over photon energy.", "The lowest plasmon is taken as the first energy at which ε₁ rises through zero with an ε₂ under 2, or under 5 if that zero is sharp. The strongest peak of energy loss can lie far higher. Over 8 eV ε₁ often grazes zero, so the plasmon can be many eV wide, and another zero could have counted. Its energy hasn't been tested against measurement."], "values": {"unscreened_plasma_energy_of_free_electrons_eV": 1.61, "least_unscreened_plasma_energy_over_polarisations_eV": 1.21, "polarisation_of_plasmon_and_onset": "along c", "lowest_plasmon_eV": 15.79, "interband_onset_eV": null, "reflectance_percent": {"450 nm": 51, "550 nm": 49, "633 nm": 53, "650 nm": 54}, "permittivity_at_633_nm": {"ε1": 1.8, "ε2": 22}, "interband_ε2": {"0.5 eV": 35, "0.75 eV": 35, "1 eV": 31, "1.25 eV": 26, "1.5 eV": 21, "2 eV": 20, "3 eV": 11, "5 eV": 9.5}, "colour_CIELAB": {"L*": 76, "a*": 2, "b*": 0, "C*": 2}, "sunlight_absorbed_by_an_opaque_piece_percent": 48, "daylight_through_a_10_nm_film_percent": 24, "width_of_hyperbolic_range_eV": 0.0, "absorption_of_a_small_sphere_in_water_um2_per_um3": {"400 to 700 nm": 16, "700 to 1350 nm": 4.9}, "mean_interband_ε2_from_800_to_2500_nm": 29}, "structure": {"cell": {"a": 8.242, "b": 17.545, "c": 5.752}, "sites": [["Sc", "8g", 0, 0.3076, 0.25], ["Sc", "8j", 0.1259, 0.138, 0], ["Sc", "8j", 0.2468, 0.44, 0], ["Si", "4a", 0, 0, 0.25], ["Si", "8j", 0.0817, 0.5675, 0], ["Si", "8j", 0.1952, 0.7918, 0]], "relaxed_in": "r²SCAN", "starting_structure": "a guess, made by putting other elements into another crystal's structure, and relaxing or resizing it with learned potentials"}, "ground_state": {"method": "r²SCAN", "program": "dft", "energy_above_hull_meV_per_atom": 99, "magnetic_order": "none"}, "notes_on_the_results": {"notes": ["The free electrons' plasma energy is 1.61 eV (1.5 along a, 1.2 along b and 2.0 along c). The plasmon is given for light polarised along c, where the crystal conducts best. That polarisation's ε₁ first rises through zero at 0.47 eV, but with an ε₂ of 46 that is too damped to count as a plasmon. The lowest zero that is sharp, or has little loss, is the plasmon at 15.79 eV.", "For light polarised along c, the ε₂ of the transitions between bands is already over 1 at 0.3 eV, the lowest energy that is looked at, so no onset is given. A clear window, in which it stays under 1 just above the plasmon, is looked for only where the plasmon lies under 5 eV.", "At 633 nm, depending on the polarisation, it reflects 50% along a, 54% along b and 56% along c, a contrast of 6 points.", "The absorption of a small sphere of it in water has no strong, clear peak between 0.5 and 5 eV, but rises to 47 μm² per μm³ by 5 eV. The sphere's plasmon needs ε₁ near −3.5 and a small ε₂.", "From 4.06 eV to 4.85 eV, ε₁ is negative for one polarisation and positive for another, and that is the widest of several such stretches. But to count as hyperbolic it has to be larger in size than ε₂ in both, and no such range is 0.05 eV wide. Within that stretch it comes nearest at 4.24 eV, where ε is 0.66 + 11i along a, 1.3 + 9.5i along b and −1.2 + 9.5i along c."]}, "run_times": {"this_property": ["r²SCAN single point with independent-particle optics (22 atoms, 144 k-points, 267 bands, k·p interpolation between the k-points): 84 s on 16 vCPUs (AMD EPYC)."]}}